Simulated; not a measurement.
{"formula": "Ir", "space_group": "Fm-3m", "property": "sound speeds, the Debye temperature, and rough estimates of the thermal conductivity", "method": {"name": "Christoffel's equation for sound, starting from the crystal as relaxed in revPBE", "program": "dft", "run_in": "revPBE", "by_quantity": ["Debye temperature, longitudinal speed of sound, transverse speed of sound: revPBE, from the elastic constants"], "in_general": "The elastic constants, from strained cells in the ground state's own method, give the speeds and the Debye temperature. Cahill's model gives the conductivity of a glass, and Slack's formula a rough one for the crystal, with no scattering calculated and the anharmonicity guessed from Poisson's ratio. In our test on 51 measured crystals, with r²SCAN's elastic constants, Slack's was typically off by a factor of 2.6, either way. The ground state's own program gives the stresses. Our own scripts fit the elastic constants to them, and apply the published formulas."}, "structure": {"cell": {"a": 3.882}, "sites": [["Ir", "4a", 0, 0, 0]], "relaxed_in": "revPBE", "starting_structure": "a measured one from the Crystallography Open Database"}, "values": {"longitudinal_sound_speed_of_a_polycrystal_in_km/s": 5.35, "shear_sound_speed_of_a_polycrystal_in_km/s": 3.14, "Debye_mean_of_the_sound_speeds_in_km/s": 3.47, "highest_sound_speed_in_any_direction_in_km/s": 5.54, "lowest_sound_speed_in_any_direction_in_km/s": 2.81, "acoustic_impedance_of_a_polycrystal_in_MRayl": 116.8, "Debye_temperature_from_the_elastic_constants_in_K": 423, "least_lattice_thermal_conductivity_at_300_K_by_Cahill's_model_in_W/(m_K)": 0.96, "lattice_thermal_conductivity_at_300_K_by_Slack's_formula_in_W/(m_K)": null}, "notes_on_the_results": {"notes": ["Sound, from the elastic constants by the DFT code's revPBE: in a polycrystal 5.35 km/s lengthwise and 3.14 in shear, from a bulk modulus of 338 GPa, a shear modulus of 215 GPa and a density of 21.83 g/cm³. Its acoustic impedance is 116.8 MRayl.", "The three waves' speeds in km/s are 5.10, 3.38 and 3.38 along a. Over all directions they range from 2.81 to 5.54.", "Debye temperature: 423 K, from a mean speed of 3.47 km/s, which is over the single crystal's directions and weights the slowest waves most.", "Cahill's model gives 0.96 W/(m K) at 300 K for the conductivity that its lattice would have as a glass, which is roughly the least that it could have.", "In revPBE it is a metal, whose electrons carry and scatter heat, so Slack's estimate is left out."]}, "run_times": {"this_calculation": ["revPBE relaxation in a fixed cell for the elastic constants, 2 runs (1 atom, 30×30×30 k-mesh, 1 step): 7 to 12 s each on 4 vCPUs (AMD EPYC)."]}}